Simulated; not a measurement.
{"formula": "Pt2ZnAl", "space_group": "P4/mmm", "property": "orbital make-up of the electronic states", "method": {"name": "r²SCAN, with Löwdin's projections of the states", "program": "our DFT code", "known_error": "In our tests on 61 crystals, our DFT code and VASP agreed within 0.05 eV on a centre and 1 point on a share nine times in ten, but another choice of orbitals often changes a share by 10 to 60% of itself, and typically moves a centre by 0.1 eV, or by 0.3 for an early metal's d and 0.7 for a metal's p."}, "notes": ["Our DFT code projects the states on free atoms' orbitals, made orthogonal by Löwdin's method, and our own script averages over energy, so counts and shares are approximate.", "A shell's centre is the mean energy of the middle 80% of its filled states, over all its element's atoms, and its marks are the means around their 10% and 90% points. Its count includes its share of the bonds, so a formally empty shell has one too.", "In our tests against measurement (in arXiv:1505.05245 and arXiv:2007.11150), r²SCAN put the d states of Zn and Cd 1.6 to 3.2 eV too high.", "Energies are from the Fermi level, and states are counted down to −12 eV, or −17 for Zn 3d and Al 3p. A shell may have gaps between its marks, so its centre is a mean and needn't be a level. Weight in a distant band can pull a mark far out, and the centre too.", "Densities of states are of both spins, and are converged to about 5%, except beside narrow peaks and in dips. Those at the Fermi level are averaged over about 0.1 eV, so beside a steep edge they take in its tail.", "The rest of the states lies in shells that aren't named, such as most elements' outer s, or in no orbital, as between the atoms. Most metals' empty p shells aren't projected on, so their neighbours' counts and shares take in part of that weight.", "These states are calculated without spin–orbit coupling, which would split Pt 5d."], "structure": {"cell": {"a": 2.836, "c": 7.088}, "sites": [["Pt", "2g", 0, 0, 0.2621], ["Zn", "1c", 0.5, 0.5, 0], ["Al", "1d", 0.5, 0.5, 0.5]], "relaxed_in": "r²SCAN", "starting_structure": "a calculated one from the Alexandria database"}, "values": {"filled_shells": {"Pt 5d": {"electrons_per_atom": 9.1, "centre_eV": -4.28, "lower_mark_eV": -6.8, "upper_mark_eV": -2.4}, "Zn 3d": {"electrons_per_atom": 10.0, "centre_eV": -7.83, "lower_mark_eV": -8.3, "upper_mark_eV": -6.8}, "Al 3p": {"electrons_per_atom": 2.3, "centre_eV": -5.43, "lower_mark_eV": -9.3, "upper_mark_eV": -1.2}}, "states_at_the_fermi_level_per_eV_per_atom": 0.22, "mean_states_per_eV_per_atom_in_ranges_from_the_fermi_level": {"−1.5 to 0 eV": 0.21, "−0.3 to 0 eV": 0.21, "0 to 0.3 eV": 0.25, "0 to 1.5 eV": 0.31}, "shares_at_the_fermi_level_percent": {"Pt 5d": 40, "Al 3p": 25, "Zn 3d": 1, "the rest": 34}, "states_at_the_fermi_level_per_eV_per_atom_of_its_element": {"Pt 5d": 0.18, "Zn 3d": 0.006, "Al 3p": 0.22}}, "ground_state": {"method": "r²SCAN", "program": "our DFT code", "energy_above_hull_meV_per_atom": 16, "magnetic_order": "none"}, "notes_on_the_results": {"notes": ["Within 1.5 eV of the Fermi level the density of states, per eV and atom and averaged over about 0.1 eV, is highest (0.43) at +0.55 eV. Within 1.5 eV of the Fermi level it is lowest (0.19) at −0.45 eV."]}, "run_times": {"this_property": ["Our DFT code, r²SCAN single point with density of states (4 atoms, 720 k-points, 5,290-point k-mesh for the density of states): 20 s on 4 vCPUs (AMD EPYC)."]}}